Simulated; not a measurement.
{"material": "amorphous Sc₂O₃", "defect": "P in place of Sc", "method": "These results are calculated by density functional theory, in the hybrid HSE06 unless a key names another functional. The film is modelled by 6 periodic cells, with no surface, which were chosen from 11 for a low energy and a wide gap. First the learned potential PET-MAD-S 1.6 quenched them from the melt at about 300 K/ps, with springs to keep hot anions from pairing. r²SCAN then aged each by keeping whichever of over 100 local disturbances lowered it, and r²SCAN+rVV10 relaxed it to zero stress. Plain r²SCAN then relaxed its atoms once more. Each site is a random Sc atom of a cell. The film only relaxes about the defect, and isn't melted or annealed with it, so an impurity that was there during growth may be bonded otherwise. Our plane-wave PAW DFT code relaxed each charge at fixed volume and spin, first in r²SCAN (500 eV) from distorted starts and from the neighbouring charges' structures, and then in HSE06 (450 eV) from the best of those, at Γ. Spin–orbit coupling and zero-point motion are left out. Charged cells have Kumagai and Oba's correction, and vertical levels that of Gake et al., both in our own code, with the film's dielectric constants from perturbation theory in r²SCAN, at Γ in one to three of its cells.", "known_error": "In our tests, mostly on vacancies, H and main-group guests in oxides and nitrides, a site's thermodynamic level in HSE06 moved by 0.05 eV in VASP at the same structures (root mean square), by 0.2 in a cell four times as large, and by 0.2 with 60% more starts, which moved a mean of six sites by 0.1. Most hardly moved, and a few by 1 eV or more. Those starts moved HSE06's vertical levels by 0.4 eV, and formation energies in both HSE06 and r²SCAN by 0.2, apart from two sites in Si₃N₄. Where we compared them, HSE06's gaps of such cells lay from about 1.5 eV under measured ones (SiO₂ and AlN) to about 1 over (Nb₂O₅), so whether a level near an edge is in a real film's gap isn't settled.", "check_against_measurements": "In HSE06, eleven vertical levels in amorphous oxides were 0.9 eV from measured absorption, photoemission and detrapping energies (root mean square), which misses our bar of 0.6, though an absorption also has the attraction that these leave out. The error in a change was 1.2 eV, against 2.1 for predicting none. HSE06's thermodynamic levels in two silicate glasses failed against redox potentials in melts: under 80% of pairs were in order, and changes were worse than predicting none. A melt compensates each charge and these cells don't, and the errors follow the defect's charge, by about 1 eV for each unit.", "definitions": "A level is the Fermi level at which two relaxed charges are equal in energy, whatever barrier lies between them. A vertical level keeps the atoms of its first charge, and has no attraction between electron and hole. Each method's edges are its own highest filled and lowest empty levels of the same cell with nothing added. They can be tail states, and they and the film's own traps can lie on the miscoordinated atoms that a fast quench leaves. U is the level at which a charge gains an electron less that at which it loses one. It is given only at sites where every carrier is on or beside the defect, and the spin on the P changes in both steps with no bond between anions made or broken, so its mean needn't be the difference of the mean levels. A carrier counts as spread if under about half of it lies in a sphere of 15 atoms' volume. So small a cell can't hold a shallow, hydrogen-like state. A state with no unpaired electron is spin-restricted. Each method has its own state of each charge, which is the lowest that it found, except that one with a spread carrier has to be 0.7 eV lower to count, and one with a carrier trapped elsewhere 0.5 eV. Charges that weren't tried can be lower, as the film itself can trap further carriers. A bond is any contact within 0.45 Å of the covalent radii's sum that no third atom bridges at over 80°. Formation energies have the Fermi level at the method's own valence edge, and exchange atoms with black P and hcp Sc. They leave out what the glass itself gained, where undoing the defect shows a gain. If the P held all the change, its formal valence would be the charge plus 3. An atom's spin or share is that in its Voronoi cell.", "charges_tried": ["+2", "+1", "0", "−1"], "site": "5 of 6", "place_angstrom": [3.9, 8.4, 2.1], "bonds_of_the_Sc_that_was_there_in_r2scan": "O at 1.98, O at 2.10, O at 2.13, O at 2.13, O at 2.14, O at 2.19 Å", "the_host_cells_atoms_by_number_of_bonds_in_r2scan": {"O": {"3": 8, "4": 53, "5": 2}, "Sc": {"5": 11, "6": 26, "7": 5}}, "structure_before_relaxing_made_from_the_r2scan_host": {"lattice_angstrom": [[10.518, -0.123, 0.108], [-0.118, 10.982, 0.083], [0.105, 0.084, 10.846]], "positions_angstrom": {"O1": [6.5, -0.03, 3.46], "O2": [6.84, 2.67, 5.05], "O3": [3.23, 4.29, 2.77], "O4": [3.95, -0.95, 3.33], "O5": [5.04, 7.86, 0.3], "O6": [5.99, 0.11, 6.39], "O7": [1.18, 1.28, 5.27], "O8": [9.23, 2.09, 10.16], "O9": [8.89, 8.97, 6.63], "O10": [5.4, 5.91, -1.46], "O11": [10.9, 10.58, 10.19], "O12": [6.25, -0.32, 0.74], "O13": [9.0, -0.37, 1.39], "O14": [6.27, 8.39, 5.98], "O15": [8.16, 3.49, 7.5], "O16": [5.26, 9.25, 8.31], "O17": [3.16, 1.71, 8.37], "O18": [5.86, 2.42, 2.44], "O19": [6.55, 3.13, 10.33], "O20": [8.63, 0.66, 7.03], "O21": [10.67, 5.75, 2.15], "O22": [0.53, 10.8, 7.45], "O23": [5.48, 3.18, 7.77], "O24": [0.5, 2.74, 8.07], "O25": [7.52, 6.22, 3.82], "O26": [0.6, 2.98, 2.21], "O27": [2.74, 4.35, 7.74], "O28": [1.46, 2.12, 10.8], "O29": [7.48, 7.95, 8.78], "O30": [11.72, 0.1, 1.99], "O31": [9.42, 0.78, 4.06], "O32": [5.35, 4.83, 4.64], "O33": [3.49, 9.95, 0.95], "O34": [5.79, 8.33, 3.07], "O35": [3.35, 1.62, 3.09], "O36": [3.02, 10.1, 9.26], "O37": [5.55, 5.5, 1.45], "O38": [8.7, 8.67, 3.5], "O39": [9.23, 3.96, 4.58], "O40": [8.34, 5.58, 9.3], "O41": [8.46, 2.61, 1.83], "O42": [0.13, 5.57, 7.64], "O43": [3.38, 10.1, 5.92], "O44": [1.27, 3.91, 5.24], "O45": [11.55, 6.57, 4.77], "O46": [8.19, 5.34, 1.13], "O47": [3.52, 7.18, 3.81], "O48": [-0.1, 8.02, 9.47], "O49": [8.73, 6.26, 6.18], "O50": [6.28, 5.56, 6.9], "O51": [2.6, 6.85, 1.38], "O52": [7.87, 8.06, 0.92], "O53": [2.52, 6.78, 9.68], "O54": [5.7, 11.73, 9.17], "O55": [8.25, 10.55, 9.48], "O56": [1.39, 8.05, 7.1], "O57": [3.48, 4.03, 10.62], "O58": [3.83, 2.79, 5.69], "O59": [3.76, 6.68, 6.73], "O60": [0.93, 9.63, 4.45], "O61": [-0.04, 8.36, 1.3], "O62": [3.76, 12.43, 0.53], "O63": [0.44, 4.79, 10.35], "Sc64": [4.93, 9.73, 10.27], "Sc65": [2.27, 8.16, 5.33], "Sc66": [4.77, 0.51, 2.03], "Sc67": [1.0, 6.9, 11.03], "Sc68": [4.08, 6.03, 10.86], "Sc69": [-0.15, 9.83, 2.69], "Sc70": [2.46, 0.13, 4.19], "Sc71": [1.27, 9.39, 8.56], "Sc72": [10.0, 0.84, 8.66], "Sc73": [1.88, 3.52, 9.44], "Sc74": [7.03, 6.83, 10.56], "Sc75": [2.06, 2.59, 6.62], "Sc76": [2.07, 5.88, 3.12], "Sc77": [4.53, 3.13, 3.89], "Sc78": [4.14, 10.96, 7.67], "Sc79": [8.91, 6.89, 2.31], "Sc80": [9.2, 7.08, 8.05], "Sc81": [5.51, 6.31, 3.33], "Sc82": [9.27, 9.21, -0.13], "Sc83": [2.1, 6.3, 7.84], "Sc84": [7.44, 4.71, 5.33], "Sc85": [7.19, 9.55, 2.24], "Sc86": [7.39, 1.07, 10.39], "Sc87": [6.74, 4.52, 8.58], "Sc88": [9.63, 4.0, 8.81], "Sc89": [10.09, -0.31, 5.8], "Sc90": [7.99, 7.82, 5.19], "Sc91": [4.67, 2.43, 9.55], "Sc92": [5.48, 7.33, 7.62], "Sc93": [4.44, 4.57, 6.56], "Sc94": [2.24, 11.23, 10.89], "Sc95": [7.3, 9.84, 7.71], "Sc96": [10.63, 2.53, 4.25], "Sc97": [6.94, 1.9, 6.86], "Sc98": [2.62, 2.8, 1.51], "Sc99": [7.62, 1.66, 3.51], "Sc100": [6.74, 3.82, 1.28], "Sc101": [9.84, 4.16, 1.33], "Sc102": [5.27, 9.84, 4.9], "Sc103": [-0.06, 5.33, 5.59], "Sc104": [-0.33, 1.41, 0.99], "P105": [3.9, 8.4, 2.1]}}, "gap_in_hse06_ev": 5.32, "gap_in_r2scan_ev": 4.04, "levels": [{"charges": "+2/+1", "above_valence_edge_in_hse06_ev": 4.6, "below_conduction_edge_in_hse06_ev": 0.72, "above_valence_edge_in_r2scan_ev": 3.66, "notes_on_hse06": ["Here a carrier lies mainly on the film's atoms beyond the defect's first neighbours at charge +1, in a trap that the film has anyway or that the defect made."]}, {"charges": "+1/0", "above_valence_edge_in_hse06_ev": 2.93, "below_conduction_edge_in_hse06_ev": 2.39, "above_valence_edge_in_r2scan_ev": 2.3, "notes_on_hse06": ["Here a carrier lies mainly on the film's atoms beyond the defect's first neighbours at charge +1, in a trap that the film has anyway or that the defect made."]}, {"charges": "0/−1", "above_valence_edge_in_hse06_ev": 4.59, "below_conduction_edge_in_hse06_ev": 0.73, "above_valence_edge_in_r2scan_ev": 3.7}, {"charges": "+2/0", "above_valence_edge_in_hse06_ev": 3.76, "below_conduction_edge_in_hse06_ev": 1.56, "above_valence_edge_in_r2scan_ev": 2.98}], "vertical_levels": [{"from_charge": "0", "to_charge": "+1", "above_valence_edge_in_hse06_ev": 0.14, "below_conduction_edge_in_hse06_ev": 5.18}, {"from_charge": "−1", "to_charge": "0", "above_valence_edge_in_hse06_ev": 1.82, "below_conduction_edge_in_hse06_ev": 3.5}], "states_in_hse06": [{"charge": "+2", "unpaired_electrons": 0, "lowest_of_the_charges_tried_at_fermi_levels": "below 3.76 eV", "formation_energy_in_r2scan_ev": -0.81, "correction_included_in_hse06_ev": 0.13, "bonds_of_the_added_P": "O at 1.52, O at 1.53, O at 1.56, O at 1.57 Å", "unpaired_electrons_tried_in_either_method": [0], "starts": {"HSE06": 1, "r²SCAN": 10}, "largest_force_ev_per_angstrom": 0.041, "relaxed_positions_of_atoms_that_moved_over_0.15_angstrom": {"O1": [6.56, 0.15, 3.51], "O2": [6.65, 2.84, 5.11], "O3": [3.11, 4.17, 2.73], "O4": [4.08, -0.98, 2.95], "O5": [4.57, 8.51, 1.09], "O10": [5.46, 6.1, -1.41], "O12": [6.42, -0.2, 0.81], "O13": [9.18, -0.51, 1.44], "O14": [6.32, 8.52, 6.25], "O15": [8.13, 3.38, 7.66], "O16": [5.32, 9.24, 8.55], "O17": [3.26, 1.57, 8.18], "O18": [5.89, 2.61, 2.46], "O21": [10.57, 5.62, 2.31], "O25": [7.51, 6.2, 3.67], "O28": [1.54, 1.96, 10.82], "O29": [7.8, 8.12, 9.01], "O30": [11.76, 0.22, 2.19], "O31": [9.3, 0.93, 4.24], "O32": [5.23, 5.13, 4.47], "O33": [2.19, 9.09, 1.56], "O34": [6.23, 8.47, 3.67], "O35": [3.53, 1.6, 3.1], "O36": [3.05, 10.05, 9.47], "O37": [5.59, 5.65, 1.29], "O38": [8.93, 8.61, 3.48], "O39": [9.09, 3.9, 4.53], "O42": [0.09, 5.61, 7.5], "O43": [3.49, 10.05, 5.73], "O44": [1.09, 3.86, 5.35], "O45": [11.81, 6.47, 4.8], "O46": [8.24, 5.33, 0.98], "O47": [3.49, 7.6, 3.24], "O49": [8.67, 6.31, 6.03], "O51": [2.48, 6.34, 1.17], "O52": [7.66, 8.07, 0.99], "O53": [2.58, 6.69, 9.55], "O57": [3.54, 3.76, 10.65], "O58": [3.75, 3.0, 5.62], "O61": [-0.21, 8.11, 1.1], "O62": [3.84, 11.81, 0.49], "Sc64": [4.99, 10.07, 10.34], "Sc66": [5.11, 0.75, 2.12], "Sc67": [1.02, 6.79, 10.87], "Sc68": [4.01, 5.78, 10.81], "Sc69": [0.11, 9.55, 2.5], "Sc70": [2.41, 0.16, 4.05], "Sc74": [7.24, 6.75, 10.48], "Sc76": [1.98, 5.77, 2.96], "Sc77": [4.52, 3.3, 3.88], "Sc80": [9.25, 7.16, 7.91], "Sc81": [5.58, 6.58, 3.13], "Sc82": [9.13, 9.08, -0.25], "Sc84": [7.34, 4.84, 5.21], "Sc85": [7.36, 9.63, 2.35], "Sc86": [7.47, 1.2, 10.4], "Sc90": [7.88, 7.9, 5.07], "Sc94": [2.12, 11.02, 11.06], "Sc98": [2.54, 2.61, 1.6], "Sc99": [7.67, 1.9, 3.63], "Sc102": [5.42, 9.89, 4.96], "Sc103": [-0.13, 5.38, 5.45], "P105": [3.54, 8.75, 2.19]}}, {"charge": "+1", "unpaired_electrons": 1, "carriers": "some trapped elsewhere in the film", "formation_energy_in_r2scan_ev": 2.85, "correction_included_in_hse06_ev": 0.08, "bonds_of_the_added_P": "O at 1.52, O at 1.53, O at 1.56, O at 1.56 Å", "atoms_with_most_spin": [{"atom": "Sc78", "spin": 0.4, "from_the_added_atom_angstrom": 5.7, "bonds": "O at 2.12, O at 2.15, O at 2.26, O at 2.27, O at 2.30, O at 2.45 Å"}, {"atom": "Sc71", "spin": 0.2, "from_the_added_atom_angstrom": 5.0, "bonds": "O at 1.97, O at 2.06, O at 2.10, O at 2.12, O at 2.18 Å"}], "other_minima": [{"uncorrected_energy_over_this_in_hse06_ev": 1.05, "unpaired_electrons": 1, "carriers": "on or beside the defect"}], "unpaired_electrons_tried_in_either_method": [1], "starts": {"HSE06": 2, "r²SCAN": 19}, "largest_force_ev_per_angstrom": 0.025, "relaxed_positions_of_atoms_that_moved_over_0.15_angstrom": {"O1": [6.58, 0.16, 3.51], "O2": [6.65, 2.84, 5.13], "O3": [3.12, 4.18, 2.74], "O4": [4.1, -0.97, 2.89], "O5": [4.57, 8.48, 1.06], "O10": [5.49, 6.13, -1.41], "O12": [6.43, -0.17, 0.82], "O13": [9.2, -0.51, 1.44], "O14": [6.3, 8.5, 6.25], "O15": [8.11, 3.39, 7.65], "O16": [5.39, 9.21, 8.59], "O18": [5.92, 2.63, 2.48], "O21": [10.58, 5.62, 2.3], "O25": [7.5, 6.19, 3.67], "O28": [1.53, 1.97, 10.83], "O29": [7.93, 8.16, 9.01], "O30": [11.76, 0.22, 2.2], "O31": [9.32, 0.94, 4.23], "O32": [5.22, 5.14, 4.49], "O33": [2.19, 9.08, 1.56], "O34": [6.24, 8.47, 3.65], "O35": [3.54, 1.61, 3.12], "O36": [3.1, 10.06, 9.58], "O37": [5.58, 5.64, 1.31], "O38": [8.93, 8.61, 3.47], "O39": [9.09, 3.89, 4.54], "O40": [8.38, 5.61, 9.13], "O42": [0.09, 5.57, 7.47], "O43": [3.48, 10.06, 5.61], "O44": [1.11, 3.87, 5.32], "O45": [11.81, 6.49, 4.77], "O46": [8.26, 5.34, 0.95], "O47": [3.52, 7.6, 3.23], "O48": [0.03, 7.98, 9.38], "O49": [8.68, 6.32, 6.02], "O51": [2.49, 6.33, 1.16], "O52": [7.68, 8.08, 0.98], "O53": [2.62, 6.74, 9.54], "O56": [1.17, 8.03, 7.06], "O57": [3.54, 3.8, 10.63], "O58": [3.76, 2.99, 5.64], "O59": [3.66, 6.76, 6.65], "O61": [-0.2, 8.11, 1.11], "O62": [3.84, 11.94, 0.53], "Sc64": [5.01, 10.07, 10.34], "Sc66": [5.12, 0.78, 2.12], "Sc67": [1.04, 6.81, 10.87], "Sc68": [4.03, 5.81, 10.81], "Sc69": [0.11, 9.55, 2.51], "Sc70": [2.43, 0.15, 4.04], "Sc74": [7.3, 6.78, 10.42], "Sc76": [1.99, 5.78, 2.96], "Sc77": [4.53, 3.3, 3.89], "Sc80": [9.38, 7.21, 7.86], "Sc81": [5.58, 6.58, 3.13], "Sc82": [9.18, 9.09, -0.27], "Sc84": [7.34, 4.84, 5.23], "Sc85": [7.37, 9.64, 2.34], "Sc86": [7.49, 1.21, 10.4], "Sc90": [7.87, 7.9, 5.07], "Sc92": [5.32, 7.39, 7.63], "Sc94": [2.14, 11.02, 11.08], "Sc98": [2.58, 2.62, 1.58], "Sc99": [7.68, 1.92, 3.64], "Sc102": [5.42, 9.9, 4.95], "Sc103": [-0.12, 5.39, 5.42], "P105": [3.55, 8.75, 2.17]}}, {"charge": "0", "unpaired_electrons": 0, "carriers": "on or beside the defect", "lowest_of_the_charges_tried_at_fermi_levels": "above 3.76 eV and below 4.59 eV", "formation_energy_in_r2scan_ev": 5.15, "bonds_of_the_added_P": "O at 1.56, O at 1.60, O at 1.63, Sc at 2.90 Å", "unpaired_electrons_tried_in_either_method": [0, 2], "starts": {"HSE06": 1, "r²SCAN": 33}, "largest_force_ev_per_angstrom": 0.021, "relaxed_positions_of_atoms_that_moved_over_0.15_angstrom": {"O2": [6.69, 2.82, 5.07], "O4": [3.99, -0.98, 3.15], "O5": [5.17, 7.72, 0.03], "O8": [9.25, 1.91, 10.32], "O10": [5.4, 5.79, -1.56], "O13": [9.16, -0.52, 1.51], "O14": [6.26, 8.51, 6.16], "O15": [8.2, 3.37, 7.6], "O21": [10.58, 5.58, 2.33], "O25": [7.51, 6.2, 3.65], "O30": [11.83, 0.03, 2.14], "O31": [9.29, 0.96, 4.3], "O32": [5.24, 5.11, 4.48], "O33": [3.22, 9.29, 1.02], "O34": [6.2, 8.44, 3.6], "O38": [8.91, 8.56, 3.47], "O42": [0.1, 5.66, 7.47], "O44": [1.13, 3.95, 5.32], "O45": [11.8, 6.6, 4.74], "O46": [8.26, 5.28, 0.99], "O47": [3.62, 7.54, 3.09], "O49": [8.69, 6.35, 6.01], "O51": [2.41, 6.37, 1.12], "O53": [2.5, 6.87, 9.52], "O57": [3.52, 3.87, 10.63], "O58": [3.77, 2.99, 5.65], "O60": [0.84, 9.73, 4.6], "O61": [-0.04, 8.14, 1.17], "O62": [3.79, 12.16, 0.57], "Sc64": [4.88, 9.59, 10.36], "Sc65": [2.15, 8.35, 5.41], "Sc66": [5.0, 0.68, 2.12], "Sc67": [0.97, 6.75, 10.82], "Sc69": [0.13, 9.5, 2.66], "Sc76": [2.02, 5.84, 2.94], "Sc77": [4.54, 3.29, 3.89], "Sc80": [9.14, 7.15, 7.9], "Sc81": [5.55, 6.53, 3.09], "Sc84": [7.37, 4.83, 5.19], "Sc85": [7.31, 9.57, 2.33], "Sc88": [9.71, 4.12, 8.68], "Sc90": [7.84, 7.9, 5.04], "Sc94": [2.22, 11.1, 11.0], "Sc99": [7.62, 1.82, 3.6], "Sc103": [-0.1, 5.47, 5.41], "P105": [2.96, 8.87, 2.5]}}, {"charge": "−1", "unpaired_electrons": 1, "carriers": "on or beside the defect", "lowest_of_the_charges_tried_at_fermi_levels": "above 4.59 eV", "formation_energy_in_r2scan_ev": 8.85, "correction_included_in_hse06_ev": 0.12, "bonds_of_the_added_P": "O at 1.60, O at 1.63, Sc at 3.17 Å", "atoms_with_most_spin": [{"atom": "P105", "spin": 0.6}], "unpaired_electrons_tried_in_either_method": [1], "starts": {"HSE06": 1, "r²SCAN": 29}, "largest_force_ev_per_angstrom": 0.028, "relaxed_positions_of_atoms_that_moved_over_0.15_angstrom": {"O5": [5.17, 7.78, 0.02], "O8": [9.27, 1.98, 10.26], "O13": [9.12, -0.48, 1.44], "O14": [6.3, 8.47, 6.15], "O15": [8.22, 3.36, 7.63], "O21": [10.58, 5.62, 2.15], "O31": [9.33, 0.92, 4.18], "O34": [6.15, 8.42, 3.57], "O38": [8.88, 8.61, 3.45], "O42": [0.13, 5.65, 7.51], "O43": [3.46, 10.23, 5.88], "O45": [11.42, 6.69, 4.63], "O47": [3.47, 7.08, 3.96], "O48": [-0.14, 8.05, 9.33], "O49": [8.66, 6.32, 6.06], "O51": [2.5, 6.46, 1.29], "O56": [1.52, 8.08, 7.03], "O59": [3.87, 6.6, 6.85], "O61": [-0.03, 8.21, 1.16], "Sc65": [2.19, 8.17, 5.2], "Sc66": [4.9, 0.6, 2.06], "Sc67": [1.02, 6.75, 10.98], "Sc69": [0.1, 9.6, 2.59], "Sc70": [2.49, 0.23, 4.33], "Sc81": [5.36, 6.53, 3.27], "Sc84": [7.37, 4.81, 5.21], "Sc88": [9.72, 4.09, 8.72], "Sc90": [7.86, 7.87, 5.03], "Sc103": [-0.14, 5.44, 5.48], "P105": [3.17, 8.92, 2.27]}}]}